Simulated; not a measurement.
{"formula": "ScCo2RuC", "space_group": "P4/mmm", "property": "surface energy and work function", "of": {"face": "(1 0 1)", "terminations": ["ScCoC, with CoRu at 1.39 Å beneath it as cut", "CoRu, with ScCoC at 1.39 Å beneath it as cut"]}, "method": {"name": "r²SCAN on a slab", "program": "dft", "known_error": "In our r²SCAN tests on four faces of Fe and Ni, work functions were 0.25 to 1.0 eV too low, and Fe's mean surface energy matched measurement; other magnets' are untested."}, "notes": ["The slab was started in the crystal's magnetic order, and no other was tried at the face.", "The surface stress is rough: in our test on one face of a metal, it went from 0.8 to 1.9 N/m with the mesh and the thickness.", "The moments are sizes, for each element's outermost atoms, however deep those lie. Each is within a sphere whose radius is about 0.4 of its atom's shortest bond, so a change in that bond at the face changes the value by that alone.", "The cut breaks 18.7 Co–Ru (2.78 Å), 18.7 Sc–Co (2.78 Å), 9.4 Co–Co (2.71 Å), 9.4 Sc–Ru (2.71 Å), 4.7 Co–C (1.92 Å) and 4.7 Ru–C (2.01 Å) bonds per nm², for the two new faces together.", "The slab's two sides differ, so its energy and stress are their means, and any pair of numbers is in the order of the terminations.", "The slab is bare and stoichiometric. A learned potential (PET-OMat) chose its cut and starting positions, from which r²SCAN relaxed it, with its middle held. A reconstruction may have been missed, and no other thickness was tried.", "The remaining notes are on the crystal's structure and ground state.", "r²SCAN puts the magnetic metals Cr, Fe and Co too low in energy beside many of their compounds, so one that has been made can seem unstable, most of all where that element is among its competing phases.", "r²SCAN can give a metal moments that are too large, or that the real one lacks, and can choose the wrong order."], "structure": {"cell": {"a": 3.838, "c": 4.029}, "sites": [["Sc", "1a", 0, 0, 0], ["Co", "2e", 0, 0.5, 0.5], ["Ru", "1c", 0.5, 0.5, 0], ["C", "1d", 0.5, 0.5, 0.5]], "relaxed_in": "r²SCAN", "starting_structure": "a calculated one from the Open Quantum Materials Database", "slab": {"atoms": 40, "thickness_A": 11.1, "surface_cell": {"a": 3.84, "b": 11.13, "gamma": 90.0}}}, "values": {"mean_surface_energy_J_per_m2": 2.68, "work_function_eV": [3.42, 4.23], "mean_tensile_surface_stress_averaged_over_directions_N_per_m": 2.8, "outer_atoms_move_out_from_slab_middle_A": [{"Sc": -0.09, "Co": -0.19, "C": 0.01}, {"Co": -0.16, "Ru": -0.04}], "moment_within_spheres_of_topmost_atoms_μB": [{"Co": 0.71}, {"Co": 1.72}], "their_moment_within_spheres_in_the_crystal_μB": [{"Co": 1.06}, {"Co": 1.06}]}, "ground_state": {"method": "r²SCAN", "program": "dft", "energy_above_hull_meV_per_atom": 55, "magnetic_order": "antiferromagnetic"}, "run_times": {"this_property": ["The learned potential PET-OMat, first guess at the structure, which DFT may not use (10 atoms): 4 s on 4 vCPUs (AMD EPYC).", "The learned potential PET-OMat, screening and relaxations of candidate slabs, 3 runs (at most 96 atoms): from 29 s (1 face) to 2.3 min (12 faces) on 16 vCPUs, summing to 3.2 min.", "r²SCAN relaxation in a fixed cell, 3 runs (spin-polarised, cell with vacuum): from 80 s (20 atoms, 100 k-points, 5 steps) to 7.5 min (40 atoms, 40 k-points, 7 steps) on 16 vCPUs (Intel Xeon), summing to 12 min.", "r²SCAN single point, 6 runs (spin-polarised): from 29 s (10 atoms, 1,800 k-points) to 3.7 min (30 atoms, 105 k-points, cell with vacuum) on 16 vCPUs, summing to 9.8 min.", "Together these used 6.7 vCPU-hours.", "These runs were for 3 cuts of its faces together."]}}